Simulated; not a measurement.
{"formula": "VCoNi6", "space_group": "Amm2", "property": "magnetic moments under pressure", "method": {"name": "r²SCAN, from cells of slightly less and more volume with the shape and atoms relaxed, at 0 K", "program": "dft", "known_error": "In our tests of r²SCAN on three strongly magnetic metals, the net moment's fall with pressure was within 12% of the measured one in two of them, but three times too small in YFe₂, and in 29 crystals whose d ln m/d ln V was 1 or more, another meta-GGA found no magnetic order in half, and typically differed by a factor of two in the rest."}, "notes": ["The remaining notes are on the crystal's structure and ground state.", "r²SCAN puts the magnetic metals Cr, Fe and Co too low in energy beside many of their compounds, so one that has been made can seem unstable, most of all where that element is among its competing phases.", "r²SCAN can give a metal moments that are too large, or that the real one lacks, and can choose the wrong order."], "structure": {"cell": {"a": 3.461, "b": 7.111, "c": 6.987}, "sites": [["V", "2a", 0, 0, 0], ["Co", "2b", 0.5, 0, 0.2504], ["Ni", "2a", 0, 0, 0.4982], ["Ni", "2b", 0.5, 0, 0.75], ["Ni", "4d", 0, 0.25, 0.2492], ["Ni", "4e", 0.5, 0.2497, 0.4994]], "relaxed_in": "r²SCAN", "starting_structure": "a calculated one from the Alexandria database"}, "values": {"log_moment_slope_with_log_volume": 1.77, "hydrostatic_bulk_modulus_GPa": 216}, "ground_state": {"method": "r²SCAN", "program": "dft", "energy_above_hull_meV_per_atom": 52, "magnetic_order": "ferrimagnetic"}, "notes_on_the_results": {"notes": ["With 2% less and more volume (steps of 0.02 in ln V), and the shape and atoms relaxed, in the same magnetic order, the pressure changes by +4.55 and −4.11 GPa, which is a bulk modulus of 216 GPa. Each 1% of volume changes a by 0.34%, b by 0.34% and c by 0.33%.", "The integral of the spin density's size, which is 0.77 μB per atom, changes by −3.49% when squeezed and by +3.59% when stretched, so d ln m/d ln V is 1.77. The net moment changes by −0.015 and +0.013 μB per formula unit."]}, "run_times": {"this_property": ["r²SCAN relaxation in a fixed cell, 6 runs (8 atoms, 1,008 k-points, spin-polarised): from 24 s to 85 s (both of those: 3 steps) on 16 vCPUs, summing to 6.3 min."]}}